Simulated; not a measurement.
{"formula": "Sc3Cu2Au", "space_group": "P-3m1", "property": "Bader charges", "method": {"name": "r²SCAN, with Bader's analysis of the density", "program": "our DFT code", "known_error": "In our tests on over 100 crystals, our DFT code's and VASP's mean charges of an element differed by 0.01 e in the median, and by about 0.3 e at most, in perchlorates, where our DFT code's match a calculation with all the electrons."}, "notes": ["Sites are numbered by element in the order of the structure's list, and are given only where an element's atoms differ by 0.05 e or more.", "A Bader charge is not an oxidation state: in a salt it's usually smaller, and in an alloy it also counts how the atoms share the space.", "Our own script averages the atoms' charges, and gives any maximum of the density on a bond between two like atoms of a non-metal or metalloid to those atoms.", "Electrons between the atoms, as in an electride, count as an atom's unless the density has a maximum there.", "The values leave out spin–orbit coupling."], "structure": {"cell": {"a": 4.652, "c": 11.415}, "sites": [["Sc", "2c", 0, 0, 0.2436], ["Sc", "2d", "1/3", "2/3", 0.0786], ["Sc", "2d", "1/3", "2/3", 0.5841], ["Cu", "1a", 0, 0, 0], ["Cu", "1b", 0, 0, 0.5], ["Cu", "2d", "1/3", "2/3", 0.8379], ["Au", "2d", "1/3", "2/3", 0.3321]], "relaxed_in": "r²SCAN", "starting_structure": "a calculated one from the Alexandria database"}, "values": {"mean_charges_e": {"Sc": 1.56, "Cu": -1.31, "Au": -2.06}, "charges_of_unlike_sites_e": {"Sc1": 1.57, "Sc2": 1.52, "Sc3": 1.59, "Cu1": -1.52, "Cu2": -1.08, "Cu3": -1.32}, "mean_basin_volumes_Å3": {"Sc": 11.4, "Cu": 21.8, "Au": 29.3}}, "ground_state": {"method": "r²SCAN", "program": "our DFT code", "energy_above_hull_meV_per_atom": 12, "magnetic_order": "none"}, "run_times": {"this_property": ["Our DFT code, r²SCAN single point with Bader charges (12 atoms, 540 k-points): 58 s on 4 vCPUs (Intel Xeon)."]}}